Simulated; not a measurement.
{"formula": "C26H22N4O6", "space_group": "P-1", "property": "refractive index and optical absorption", "method": {"name": "r²SCAN+rVV10 by independent particles, moved to HSE06's gap, without excitons, local fields, phonons or spin–orbit coupling", "program": "dft", "known_error": "In our tests on three crystals of molecules or rare-gas atoms the refractive index was 6 to 9% too high, partly because their relaxed cells are denser than the measured ones."}, "notes": ["Local fields, which are strong in a molecule or a molecular ion, would lower the index most along its bonds, and can halve the birefringence, though they hardly changed a carbonate's.", "The onsets rest on HSE06's gap, which is too narrow in such crystals, and leave out excitons, which lower a real edge and so take back much of that error, or reverse it. In our two tests, that gap lay 0.3 and 0.4 eV above the measured edge of absorption.", "Coordinates of k are in the reciprocal axes of the conventional cell."], "caution": "Some of these results are doubtful; see the notes after them.", "values": {"refractive_index_at_long_wavelengths": 1.83, "electronic_permittivity": 3.36, "refractive_index_at_589_nm": 1.9, "refractive_index_at_589_nm_by_polarisation": {"at 22° from a": 1.66, "at 28° from b": 1.91, "at 11° from c": 2.09}, "birefringence_at_long_wavelengths": 0.364, "birefringence_at_589_nm": 0.429, "abbe_number": null, "onset_of_direct_absorption_at_1_per_μm_eV": 2.69, "onset_above_band_gap_eV": 0.02, "onset_of_direct_absorption_at_10_per_μm_eV": 4.4, "direct_absorption_at_589_nm_per_μm": 0, "efficiency_of_an_ideal_solar_cell_0.5_μm_thick_by_direct_absorption_percent": 5.6}, "structure": {"cell": {"a": 7.188, "b": 7.774, "c": 9.765, "alpha": 76.4, "beta": 80.74, "gamma": 85.33}, "sites": [["C", "2i", 0.0014, 0.084, 0.3561], ["C", "2i", 0.1691, 0.9448, 0.5517], ["C", "2i", 0.1715, 0.0299, 0.4087], ["C", "2i", 0.1833, 0.5185, 0.24], ["C", "2i", 0.2299, 0.2791, 0.897], ["C", "2i", 0.2377, 0.2049, 0.7803], ["C", "2i", 0.239, 0.688, 0.2306], ["C", "2i", 0.2609, 0.5425, 0.9978], ["C", "2i", 0.2671, 0.4578, 0.8764], ["C", "2i", 0.284, 0.3104, 0.6446], ["C", "2i", 0.3114, 0.7862, 0.0973], ["C", "2i", 0.3172, 0.4867, 0.6331], ["C", "2i", 0.3242, 0.7127, 0.9796], ["H", "2i", 0.0814, 0.2571, 0.1794], ["H", "2i", 0.1258, 0.4355, 0.3417], ["H", "2i", 0.1958, 0.1986, 1.0033], ["H", "2i", 0.2064, 0.0672, 0.7952], ["H", "2i", 0.2247, 0.7426, 0.3243], ["H", "2i", 0.2929, 0.2578, 0.5502], ["H", "2i", 0.3223, 0.7743, 0.6727], ["H", "2i", 0.3507, 0.5762, 0.5297], ["H", "2i", 0.358, 0.9183, 0.0871], ["H", "2i", 0.3846, 0.7843, 0.8752], ["H", "2i", 0.4428, 0.0332, 0.369], ["O", "2i", 0.0049, 0.8447, 0.7844], ["O", "2i", 0.338, 0.8907, 0.5996], ["O", "2i", 0.3356, 0.0557, 0.3159], ["N", "2i", 0.1926, 0.4476, 0.1273], ["N", "2i", 0.3099, 0.5592, 0.7449]], "relaxed_in": "r²SCAN+rVV10", "starting_structure": "a measured one from the Crystallography Open Database"}, "ground_state": {"method": "r²SCAN+rVV10", "program": "dft", "energy_above_hull_meV_per_atom": 231, "magnetic_order": "none"}, "notes_on_the_results": {"notes": ["Every transition is moved up by 0.93 eV, which makes the least direct gap 2.67 eV, as in HSE06. That is also its band gap.", "The transition across r²SCAN+rVV10's least direct gap, at the zone-boundary point k = (0.5, 0.5, 0.5), is weak: its Kane energy 2|p|²/m is 0.04 eV, as a mean over polarisations. The first transition at that point whose mean Kane energy is 1 eV or more lies 1.80 eV higher.", "Some polarisation reaches 1 per μm at 2.67 eV, but from 3.09 to 3.32 eV none does, and only at 3.52 eV do they all. The first polarisation lies at 19° from c and the last at 44° from c, 37° apart. In between, the strongest absorption falls back to 0.00 per μm, at 3.22 eV.", "Up to 10 eV, the mean ε₂, smoothed by 0.1 eV, has 6 peaks, of which the lowest in energy and the most prominent are 4.6 at 4.5 eV, 7.8 at 5.7 eV, 2.7 at 6.7 eV and 1.4 at 8.0 eV.", "The mean index rises by 0.0682 from 656 to 486 nm, for an Abbe number of 13.2, which doesn't count, since the crystal absorbs at or near those wavelengths.", "Sunlight (AM1.5G) offers 4.3 mA/cm² above the band gap of 2.67 eV, of which a film 500 nm thick on a mirror, with no reflection at its front, absorbs 2.6. With only the radiative loss of a perfect absorber with that gap, a film's efficiency would be 5.6%.", "A weaker band lies below the main absorption, and the onset at 1 per μm may be either's.", "The remaining notes are on the crystal's structure and ground state.", "Its volume ends 5% smaller than in the measured structure from which it began. The calculation leaves out thermal and zero-point expansion.", "In our tests on crystals of molecules, so narrow a gap in r²SCAN+rVV10 was typically 25 to 40% narrower than HSE06's, which may itself be too narrow."]}, "run_times": {"this_property": ["HSE06 single point with band energies (58 atoms, 24 k-points, bands at 4 k-points): 54 s on 32 vCPUs (Intel Xeon).", "r²SCAN+rVV10 single point with independent-particle optics (58 atoms, 36 k-points, 18-point k-mesh for the optics, 224 bands, k·p interpolation between the k-points): 42 s on 16 vCPUs (Intel Xeon).", "r²SCAN+rVV10 single point with independent-particle optics (58 atoms, 36 k-points, 1 k-point for the optics, 74 empty bands): 24 s on 16 vCPUs (AMD EPYC).", "Together these used 46 vCPU-minutes."]}}